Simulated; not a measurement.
{"material": "amorphous SiO₂/largely crystalline HfO₂ with an oxide layer of 75% Ga and 25% Be", "family": "dipole layers between amorphous silica and largely crystalline hafnia", "design": {"dopant": "Be", "codopant": "Ga", "share": 75}, "added_cations_1e14_per_cm2": {"Be": 1.81, "Ga": 5.44}, "method": "Learned potentials made this structure. NEP89 quenched the two films, and PET-MAD relaxed them, and then, with every mass set to 25 u, melted the middle of the stack at 5000 K, held it at 3200 K for 4.5 ps, cooled it to 1400 K in 9 ps and then to 100 K, and relaxed it. r²SCAN at 500 eV (PAW, Γ point, dipole correction) then relaxed it for up to 12 steps, towards 0.12 eV/Å. Atoms tagged 0 stayed where the potentials put them, and those tagged 2 moved as one body. The undoped stacks' and crystalline oxides' values were calculated beforehand in the DFT code, with the same PAW files. A threshold shift is the vacuum step of a blank, which is the same stack with a layer of HfO₂, less this stack's.", "check_against_measurements": "This method missed its check: for six elements, differences between mean shifts were 0.32 V off, where 0.25 was allowed and predicting no change gives 0.44. That supports a large change's direction, and not its size. The other quantities are unchecked. No measured shift was compared for Be. No measured shift was compared for Ga.", "limits": "There is no silicon channel, gate metal or fixed charge, and the layer was put at the interface by hand. The potentials have no explicit long-range electrostatics. PET-MAD's energies favour large dipoles more than r²SCAN's do, so it probably exaggerates differences between layers. The slab's free faces can set its gap. The melt's height is fixed by an assumed volume for each oxide, which the added thickness mostly repeats.", "note": "This is one small glass. Its step scatters from glass to glass by 0.6 to 1.2 V, depending on the layer, so only the mean of many is a prediction. A state's shares are as the DFT code divides it among the atoms, and another division would give other shares.", "zero_of_the_shifts": "The blank only adds HfO₂ to HfO₂, which should shift nothing, yet its vacuum step lies 0.26 ± 0.05 V from that of the stack with no layer, for an unknown cause. So the zero of these shifts is unsure by about that much, and those from the blank were mostly more negative than the measured ones.", "threshold_shift_of_all_cells_V": {"mean": 0.163, "standard_error": 0.08, "cells": 128, "mean_from_the_stack_with_no_layer": 0.428}, "r2SCAN": {"vacuum_step_hafnia_less_silica_eV": -0.306, "slab_gap_eV": 3.151, "highest_filled_state_shares": {"Si": 0.0, "O": 0.95, "Hf": 0.05, "Ga": 0.0, "Be": 0.0}, "lowest_empty_state_shares": {"Si": 0.04, "O": 0.58, "Hf": 0.11, "Ga": 0.27, "Be": 0.01}, "threshold_shift_V": -1.489, "largest_force_left_eV_per_angstrom": 0.071, "dopants": {"Be": {"effective_coordination_number": 3.34, "oxygen_bond_angstrom": 1.605, "share_of_its_oxygens_on_Si": 0.57, "share_of_its_oxygens_on_Hf": 0.43}, "Ga": {"effective_coordination_number": 4.09, "oxygen_bond_angstrom": 1.874, "share_of_its_oxygens_on_Si": 0.11, "share_of_its_oxygens_on_Hf": 0.84}}, "Si_O_Si_bridges": 43, "oxygens_on_one_Si": 10, "O_O_bonds": 0}, "structure_from_the_learned_potentials": {"cell_angstrom": [10.5, 10.5, 28.0], "elements": "Si O O Si O O Si O O O O O O O O O O O Si Si O Si O O O O Si Si O O Si O O Si Si O Si O Si Si O O O O Si Si O O O O O O O Si Si O O O Si Si Si O O Si O O O Si O O O Si O O O O Hf O O O O Hf O O O O Hf O O O O O O Hf O Hf O O Hf O O O O Hf Hf Hf Hf Hf O Hf Hf Hf Hf O Hf Hf Hf O Hf O O O O Hf O Hf O O O O O O O O O O Hf O O Hf O Hf O O O O O O O Ga O O Ga Ga O O O Be Ga O Ga Be Ga", "tags": "0010011010001101100100001001101110110010011110000110110111001001011101011112112111121122221212222122122211212111212211221112211122121222112221121111111111111111111", "positions_angstrom": [[9.808, 4.388, 5.921], [6.827, 3.411, 7.715], [9.958, 6.704, 11.957], [0.954, 9.727, 6.369], [6.502, 7.398, 5.373], [4.912, 6.937, 9.833], [2.989, 4.513, 9.141], [2.878, 5.903, 8.277], [8.662, 7.428, 9.708], [0.759, 0.532, 5.383], [5.803, 4.938, 5.925], [9.678, 7.114, 7.377], [7.333, 4.849, 12.471], [4.563, 0.963, 11.527], [9.866, 4.404, 7.536], [2.995, 8.409, 8.933], [9.125, 1.415, 11.784], [4.779, 7.23, 7.21], [6.358, 0.833, 6.357], [8.638, 0.021, 11.125], [8.28, 4.0, 5.527], [10.03, 7.358, 5.813], [0.396, 3.266, 5.428], [7.738, 0.859, 7.255], [6.185, 3.938, 10.353], [0.888, 8.255, 5.687], [6.811, 3.658, 6.119], [10.07, 6.888, 10.349], [5.168, 9.543, 9.916], [4.859, 0.7, 7.073], [0.082, 4.09, 8.943], [0.817, 8.451, 13.6], [6.402, 2.42, 12.65], [3.263, 0.778, 7.507], [5.802, 3.197, 8.964], [1.723, 10.188, 10.8], [3.914, 7.117, 8.553], [10.159, 9.804, 7.391], [5.943, 0.886, 12.441], [6.037, 6.415, 6.568], [4.265, 3.652, 8.534], [1.166, 1.897, 12.08], [5.866, 1.617, 9.354], [1.646, 3.724, 8.774], [4.902, 8.222, 10.825], [0.844, 1.93, 6.234], [7.196, 6.24, 7.727], [6.655, 10.052, 5.376], [10.175, 5.834, 5.247], [2.969, 4.867, 10.766], [10.402, 5.436, 9.794], [2.39, 1.992, 6.796], [0.821, 7.843, 10.105], [4.747, 0.613, 9.945], [7.415, 8.677, 5.77], [9.309, 9.269, 11.844], [10.038, 2.918, 9.923], [3.378, 0.886, 9.116], [9.21, 0.554, 7.902], [8.287, 7.394, 8.145], [3.22, 4.889, 12.397], [6.299, 2.237, 5.512], [8.869, 8.301, 5.126], [2.104, 8.774, 10.241], [10.222, 1.77, 7.433], [10.06, 3.747, 12.479], [7.049, 0.056, 11.6], [6.152, 3.882, 11.982], [7.6, 8.695, 7.412], [8.91, 0.202, 9.492], [2.43, 9.941, 7.037], [10.273, 2.472, 11.46], [3.522, 2.933, 18.025], [9.681, 4.446, 14.841], [5.923, 7.623, 17.966], [6.258, 9.096, 22.863], [3.804, 0.395, 15.072], [0.783, 8.764, 18.358], [2.76, 9.099, 22.865], [2.213, 10.006, 16.099], [8.276, 8.524, 18.344], [0.765, 3.01, 14.18], [9.758, 5.814, 19.068], [4.505, 6.694, 20.861], [8.534, 6.268, 16.729], [3.885, 5.376, 16.474], [4.503, 2.696, 22.437], [9.756, 6.657, 22.822], [1.007, 9.418, 21.052], [2.756, 3.844, 22.874], [2.58, 10.356, 13.4], [6.254, 1.403, 22.808], [6.169, 0.013, 19.244], [2.757, 0.033, 21.332], [0.999, 1.448, 20.852], [6.259, 0.034, 21.335], [4.502, 1.443, 20.851], [2.729, 5.476, 19.23], [9.758, 0.038, 21.338], [9.758, 9.101, 22.87], [6.258, 5.429, 19.18], [4.508, 9.416, 21.046], [8.007, 1.447, 20.856], [4.508, 7.95, 22.442], [10.042, 4.72, 16.856], [6.441, 9.552, 17.536], [1.004, 2.696, 22.442], [8.995, 5.388, 13.204], [6.251, 3.844, 22.865], [1.241, 6.802, 18.748], [7.847, 6.572, 18.693], [8.08, 1.91, 18.752], [8.009, 7.95, 22.442], [1.21, 3.62, 16.098], [6.255, 5.284, 21.341], [2.755, 5.285, 21.347], [4.461, 6.255, 18.497], [9.142, 3.323, 17.912], [1.007, 7.952, 22.447], [9.755, 1.405, 22.812], [4.756, 4.422, 12.57], [7.982, 0.476, 17.28], [3.015, 0.139, 19.122], [9.757, 5.287, 21.348], [8.01, 6.696, 20.86], [9.638, 9.791, 17.804], [9.695, 0.558, 19.256], [9.933, 9.13, 15.879], [8.007, 4.17, 21.055], [8.011, 9.419, 21.049], [3.141, 7.764, 18.174], [2.757, 6.657, 22.818], [4.83, 0.154, 16.877], [2.753, 1.402, 22.803], [1.006, 4.171, 21.06], [6.26, 6.654, 22.812], [6.11, 8.287, 14.012], [0.915, 6.117, 16.982], [4.502, 4.167, 21.05], [8.005, 2.698, 22.442], [9.754, 3.847, 22.874], [4.587, 1.503, 18.738], [3.433, 2.261, 15.198], [1.003, 6.698, 20.864], [3.168, 6.345, 13.261], [4.072, 8.343, 14.58], [8.649, 7.367, 13.875], [5.537, 0.075, 13.812], [2.235, 4.022, 13.292], [8.677, 7.779, 15.662], [6.265, 2.571, 18.646], [5.857, 8.052, 12.06], [2.659, 8.356, 13.259], [0.759, 9.935, 14.8], [5.934, 6.457, 14.574], [3.28, 8.277, 11.414], [7.129, 8.844, 15.663], [9.837, 8.164, 12.791], [2.482, 9.465, 17.878], [0.31, 1.178, 14.644], [4.17, 6.321, 14.917], [1.903, 0.526, 12.069], [3.025, 3.608, 16.467]]}, "structure_after_r2SCAN": {"cell_angstrom": [10.5, 10.5, 28.0], "elements": "Si O O Si O O Si O O O O O O O O O O O Si Si O Si O O O O Si Si O O Si O O Si Si O Si O Si Si O O O O Si Si O O O O O O O Si Si O O O Si Si Si O O Si O O O Si O O O Si O O O O Hf O O O O Hf O O O O Hf O O O O O O Hf O Hf O O Hf O O O O Hf Hf Hf Hf Hf O Hf Hf Hf Hf O Hf Hf Hf O Hf O O O O Hf O Hf O O O O O O O O O O Hf O O Hf O Hf O O O O O O O Ga O O Ga Ga O O O Be Ga O Ga Be Ga", "tags": "0010011010001101100100001001101110110010011110000110110111001001011101011112112111121122221212222122122211212111212211221112211122121222112221121111111111111111111", "positions_angstrom": [[9.808, 4.388, 5.921], [6.827, 3.411, 7.715], [10.063, 6.753, 11.918], [0.954, 9.727, 6.369], [6.502, 7.398, 5.373], [4.926, 6.969, 9.82], [2.99, 4.514, 9.131], [2.878, 5.903, 8.277], [8.686, 7.436, 9.7], [0.759, 0.532, 5.383], [5.803, 4.938, 5.925], [9.678, 7.114, 7.377], [7.33, 4.996, 12.417], [4.616, 1.018, 11.467], [9.866, 4.404, 7.536], [3.021, 8.432, 8.896], [9.207, 1.449, 11.787], [4.779, 7.23, 7.21], [6.358, 0.833, 6.357], [8.696, 0.077, 11.114], [8.28, 4.0, 5.527], [10.03, 7.358, 5.813], [0.396, 3.266, 5.428], [7.738, 0.859, 7.255], [6.192, 4.028, 10.312], [0.888, 8.255, 5.687], [6.811, 3.658, 6.119], [10.129, 6.948, 10.315], [5.234, 9.59, 9.827], [4.859, 0.7, 7.073], [0.097, 4.135, 8.94], [0.905, 8.58, 13.484], [6.473, 2.525, 12.558], [3.263, 0.778, 7.507], [5.806, 3.236, 8.96], [1.737, 10.283, 10.719], [3.914, 7.117, 8.553], [10.159, 9.804, 7.391], [6.002, 1.0, 12.37], [6.037, 6.415, 6.568], [4.265, 3.652, 8.534], [1.237, 2.051, 11.955], [5.908, 1.66, 9.331], [1.65, 3.712, 8.777], [4.951, 8.29, 10.762], [0.844, 1.93, 6.234], [7.196, 6.24, 7.727], [6.655, 10.052, 5.376], [10.175, 5.834, 5.247], [3.009, 4.927, 10.723], [10.506, 5.52, 9.732], [2.39, 1.992, 6.796], [0.849, 7.937, 10.053], [4.794, 0.648, 9.896], [7.415, 8.677, 5.77], [9.367, 9.311, 11.787], [9.979, 3.016, 9.923], [3.404, 0.914, 9.104], [9.21, 0.554, 7.902], [8.287, 7.394, 8.145], [3.258, 5.012, 12.346], [6.299, 2.237, 5.512], [8.869, 8.301, 5.126], [2.136, 8.862, 10.192], [10.222, 1.77, 7.433], [10.022, 3.832, 12.466], [7.108, 0.124, 11.586], [6.177, 3.998, 11.939], [7.6, 8.695, 7.412], [8.924, 0.246, 9.484], [2.43, 9.941, 7.037], [10.29, 2.57, 11.452], [3.554, 3.253, 17.898], [9.708, 4.662, 14.798], [6.058, 8.038, 17.842], [6.38, 9.516, 22.669], [3.845, 0.702, 14.964], [0.882, 9.135, 18.177], [2.882, 9.518, 22.671], [2.293, 10.296, 15.954], [8.44, 8.917, 18.084], [0.78, 3.235, 14.176], [9.88, 6.189, 18.88], [4.627, 7.113, 20.666], [8.589, 6.562, 16.591], [3.966, 5.651, 16.349], [4.625, 3.115, 22.243], [9.878, 7.077, 22.628], [1.129, 9.837, 20.858], [2.879, 4.264, 22.68], [2.594, 10.534, 13.301], [6.376, 1.822, 22.614], [6.353, 0.438, 19.033], [2.879, 0.452, 21.137], [1.121, 1.867, 20.658], [6.381, 0.453, 21.141], [4.625, 1.862, 20.657], [2.846, 5.871, 19.04], [9.88, 0.457, 21.144], [9.88, 9.52, 22.675], [6.378, 5.827, 18.999], [4.63, 9.835, 20.852], [8.129, 1.866, 20.661], [4.63, 8.369, 22.247], [10.117, 5.068, 16.787], [6.59, 9.945, 17.335], [1.126, 3.115, 22.248], [8.996, 5.528, 13.165], [6.374, 4.264, 22.67], [1.347, 7.176, 18.548], [7.948, 6.997, 18.532], [8.14, 2.242, 18.566], [8.132, 8.369, 22.248], [1.25, 3.908, 16.047], [6.377, 5.704, 21.146], [2.878, 5.704, 21.153], [4.582, 6.649, 18.361], [9.253, 3.658, 17.837], [1.13, 8.371, 22.252], [9.877, 1.824, 22.618], [4.764, 4.459, 12.55], [8.112, 0.855, 17.026], [3.136, 0.512, 18.946], [9.879, 5.707, 21.154], [8.132, 7.115, 20.665], [9.785, 10.212, 17.554], [9.783, 0.909, 19.056], [10.028, 9.386, 15.669], [8.13, 4.589, 20.86], [8.133, 9.838, 20.855], [3.256, 8.13, 17.976], [2.879, 7.076, 22.624], [4.93, 0.501, 16.699], [2.875, 1.822, 22.608], [1.128, 4.59, 20.866], [6.382, 7.073, 22.618], [6.181, 8.499, 13.909], [1.001, 6.478, 16.788], [4.624, 4.586, 20.855], [8.127, 3.118, 22.247], [9.876, 4.266, 22.68], [4.704, 1.885, 18.56], [3.416, 2.555, 15.065], [1.125, 7.118, 20.67], [3.286, 6.493, 13.136], [4.139, 8.512, 14.465], [8.734, 7.525, 13.774], [5.565, 0.245, 13.749], [2.19, 4.241, 13.217], [8.777, 8.055, 15.528], [6.352, 2.969, 18.357], [5.931, 8.147, 11.974], [2.734, 8.523, 13.182], [0.874, 10.148, 14.606], [6.046, 6.688, 14.521], [3.341, 8.422, 11.348], [7.242, 9.139, 15.485], [9.925, 8.231, 12.743], [2.589, 9.822, 17.74], [0.36, 1.391, 14.58], [4.267, 6.535, 14.788], [1.939, 0.673, 11.954], [3.072, 3.934, 16.35]]}, "run_times": ["melt and quench of 2 cells with the learned potential PET-MAD, 64 runs (163 atoms): 2,956 to 6,486 s each on 4 vCPUs (AMD EPYC).", "r²SCAN relaxation, 128 runs (163 atoms): 114 to 1,093 s each on 16 vCPUs (AMD EPYC, Intel Xeon).", "HSE06 single point, 4 runs (163 atoms): 380 to 1,127 s each on 16 vCPUs (AMD EPYC, Intel Xeon)."]}